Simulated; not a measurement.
{"formula": "K2EuSiSe5", "space_group": "P2_1/c", "property": "a lanthanide's 4f levels, the gap with them, and whether a valence holds", "method": {"name": "r²SCAN+U on the 4f shell, starting from the crystal as relaxed in r²SCAN+rVV10", "program": "our DFT code", "settings": {"U": 5, "valence": 2}, "run_in": "r²SCAN+U, with Eu²⁺ and U = 5 eV", "in_general": "The crystal is recalculated, unmoved, with U on the 4f electrons, their spins usually parallel, without spin–orbit coupling or multiplets. Gaps are mostly too narrow: at U = 5 eV, EuO gets 0.3 eV in its measured cell, against 0.9 measured (Steeneken, arXiv:1203.6771), and less if relaxed without U. Trivalent ions' 4f levels lie too low against anions' states (empty ones by 1.5–2.5 eV in four oxides), widening Ce³⁺'s gaps. Our DFT code or VASP gives the states and their weights on the 4f shell, and our own scripts steer the shell to its valence and read the levels from those weights.", "caveats": ["The U of 5 eV was chosen here among published values, partly by the measured gaps of the lanthanides' sesquioxides, which may have included this crystal.", "With a divalent lanthanide this gap also depends on the program, since VASP's gaps at the same U were 0.3 to 0.7 eV narrower in tests."]}, "notes": ["4f levels: our DFT code calculated the crystal again in r²SCAN+U, with U − J = 5 eV on Eu's 4f electrons, which are in the valence, without spin–orbit coupling and without moving an atom. It started Eu as Eu²⁺, 4f⁷, with all 4f spins parallel."], "structure": {"cell": {"a": 11.621, "b": 9.776, "c": 8.822, "beta": 91.28}, "sites": [["K", "4e", 0.0535, 0.1985, 0.0364], ["K", "4e", 0.196, 0.5555, 0.8681], ["Eu", "4e", 0.4855, 0.2308, 0.1004], ["Si", "4e", 0.2525, 0.02, 0.792], ["Se", "4e", 0.0739, 0.5141, 0.1941], ["Se", "4e", 0.2466, 0.6293, 0.496], ["Se", "4e", 0.2868, 0.2406, 0.8531], ["Se", "4e", 0.3997, 0.5393, 0.1376], ["Se", "4e", 0.4151, 0.5629, 0.6652]], "relaxed_in": "r²SCAN+rVV10", "starting_structure": "a measured one from the Crystallography Open Database"}, "values": {"band_gap_with_the_4f_electrons_by_r²SCAN+U_in_eV": 1.95, "position_of_the_highest_filled_4f_level_by_r²SCAN+U_in_eV": -0.2, "position_of_the_lowest_empty_4f_level_by_r²SCAN+U_in_eV": 10.2, "whether_the_4f_shell_keeps_its_valence_in_r²SCAN+U": true}, "notes_on_the_results": {"notes": ["The shell keeps that count.", "The highest filled 4f level is centred 0.2 eV below the top of the filled states that are less than half 4f, and the lowest empty one 10.2 eV above that top. The top of the valence band mixes 4f with other states, so the level from which these heights are measured can jump by over 1 eV between like crystals, whose heights shouldn't be compared.", "Band gap with the 4f electrons: 1.95 eV, from states that are 50% 4f to states that are 0% 4f.", "The spin moment on Eu is 6.91 μB, and the net spin moment 7.00 μB per formula unit."]}, "run_times": {"this_calculation": ["Our DFT code, r²SCAN+U ground state and band edges (36 atoms, 8 k-points, spin-polarised): 8.2 min on 32 vCPUs (AMD EPYC)."]}}